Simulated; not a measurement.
{"formula": "CoV2Se4", "space_group": "C2/m", "property": "magnetic ground state among collinear orders", "method": {"name": "r²SCAN", "program": "dft", "known_error": "On insulators without a U in our tests, it told rightly whether a magnet has a net moment or is an antiferromagnet in 124 of 135, missed measured ordered moments by 0.4 μB on average, and gave an order to 9 of 22 that really have none."}, "notes": ["The moments are spins alone, and a site's is that within a sphere whose radius is about 0.4 of its atom's shortest bond.", "A label such as Se1 counts that element's sites, in the structure's order.", "r²SCAN's large moments can open a gap in a chalcogenide or pnictide of Fe, Co or Ni that is really a metal, as FeSe is, though a real gap may also be over twice as wide."], "caution": "Some of these results are doubtful; see the notes after them.", "values": {"magnetic_order": "antiferromagnetic", "kind_of_order_is_decided_in_this_method": false, "net_moment_μB_per_formula_unit": 0.0, "site_moments_μB": {"Co": [2.27, -2.27], "V": [1.72, -1.72], "Se1": [0.12, -0.12], "Se2": [0.07, -0.07]}, "list_of_orders": [{"order": "the ground state's order (spins opposed in all of the Co–V pairs at 2.99 Å, none of the V–V pairs at 3.21 Å and all at 4.02 Å)", "energy_meV_per_magnetic_atom": -37}, {"order": "Co opposed to V (spins opposed in all of the Co–V pairs at 2.99 Å, none of the V–V pairs at 3.21 Å and none at 4.02 Å)", "energy_meV_per_magnetic_atom": -35}, {"order": "parallel spins (1.4 μB on Co)", "energy_meV_per_magnetic_atom": 0}]}, "structure": {"cell": {"a": 13.132, "b": 3.644, "c": 6.22, "beta": 117.33}, "sites": [["Co", "2a", 0, 0, 0], ["V", "4i", 0.2549, 0, 0.2925], ["Se", "4i", 0.115, 0, 0.4517], ["Se", "4i", 0.3646, 0, 0.0248]], "relaxed_in": "r²SCAN", "starting_structure": "a calculated one from the Materials Project"}, "ground_state": {"method": "r²SCAN", "program": "dft", "energy_above_hull_meV_per_atom": 19}, "notes_on_the_results": {"notes": ["By their coarse meshes of k-points, the list's energies can be several meV off.", "The magnetic order is undecided, since the lowest states are too close to rank with confidence. One of them has a net moment of 1.0 μB per formula unit, and the values are for another. Spins are opposed in all of the Co–V pairs at 2.99 Å and in none of the V–V pairs at 3.21 Å.", "This is the lowest state found from 35 collinear starts. The list's distances and energies, per Co or V atom, are from rougher runs with fewer k-points, on one structure close to the final one. With the two compared states relaxed and with the full k-points, this state lies 11.4 meV per Co or V atom below parallel spins. The list leaves out further states, from +26 up."]}}